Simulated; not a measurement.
{"formula": "Ba3NiRu2O9", "space_group": "P6_3/mmc", "property": "band gap", "method": {"name": "HSE06, without phonons or spin–orbit coupling", "program": "dft", "known_error": "In our tests on 44 magnetic insulators of 3d metals, HSE06 missed the measured gap, mostly an edge of absorption, by 0.7 eV on average, and was usually too wide."}, "notes": ["Whether the gap is direct is judged in the zone of the magnetic cell, which is twice as large as the crystal's primitive cell and folds its bands.", "Excitations within a partly filled d shell can absorb light far below this gap.", "An atomic sphere holds only a third to three quarters of a 4d or 5d ion's spin.", "The remaining notes are on the crystal's structure and ground state.", "A non-collinear magnetic order, of which none was calculated, may be lower.", "r²SCAN+U can choose the wrong magnetic order, or give one to a crystal that really has none."], "caution": "Some of these results are doubtful; see the notes after them.", "values": {"band_gap_eV": 2.57, "gap_type": "indirect", "least_direct_gap_eV": 2.62, "sizes_of_the_largest_moments_within_atomic_spheres_μB": {"Ni": 1.74, "Ru": 1.51, "O": 0.24}}, "structure": {"cell": {"a": 5.757, "c": 14.155}, "sites": [["Ba", "2b", 0, 0, 0.25], ["Ba", "4f", "1/3", "2/3", 0.0889], ["Ni", "2a", 0, 0, 0], ["Ru", "4f", "1/3", "2/3", 0.6538], ["O", "6h", 0.5163, 0.0326, 0.25], ["O", "12k", 0.1708, 0.3416, 0.5832]], "relaxed_in": "r²SCAN+U (U = 2.4 eV on Ni)", "starting_structure": "a calculated one from the Materials Project"}, "ground_state": {"method": "r²SCAN+U", "program": "dft", "energy_above_hull_meV_per_atom": 0, "band_gap_eV": 1.29, "magnetic_order": "antiferromagnetic"}, "notes_on_the_results": {"notes": ["HSE06 can hold up moments and open a false gap in a compound of a 4d or 5d metal that is really a metal, as many ruthenates and molybdates are.", "The remaining notes are on the crystal's structure and ground state.", "In its magnetic order, a distortion shifts atoms by up to 0.05 Å, which is averaged out in the structure that is given.", "The ground state leaves out spin–orbit coupling, which is strong on Ru, and can change or remove the moments, and with them the order and any gap."]}, "run_times": {"this_property": ["HSE06 single point with band energies (60 atoms, 8 k-points, bands at 3 k-points, spin-polarised): 1.9 min on 32 vCPUs (AMD EPYC)."]}}